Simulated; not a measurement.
{"formula": "TiGeTe4", "space_group": "Cmc2_1", "property": "Seebeck coefficient against doping and temperature", "of": {"carriers": "holes"}, "method": {"name": "Boltzmann equation at a constant relaxation time, on HSE06's bands with spin–orbit coupling, as our own script fitted them to its levels and r²SCAN's", "program": "The DFT code and BoltzTraP2 26.3.1", "known_error": "In our tests on 16 doped crystals with gaps under 1 eV in r²SCAN, it missed 66 measured coefficients by 20 μV/K in the median, and nine in ten by under 70."}, "notes": ["BoltzTraP2 interpolated the bands from 173 k-points that symmetry leaves distinct, and misses further points near the edges by about 4 meV.", "The undoped values hang on the gap, and the coefficient above all on the assumption that electrons and holes have the same relaxation time. At 300 K they hold only for a perfect crystal, since a real one's defects can outnumber so few carriers. At 300 K the coefficient can be tens of μV/K off, since the sums count no state over 18 kT from the Fermi level.", "Each mass is that of one parabolic band with as many holes and the same conductivity or Seebeck coefficient. Those are of the holes alone, and count the undoped crystal's own among them.", "The values without an axis are for grains of all orientations side by side.", "While one sign of carrier conducts, the coefficient depends on how the relaxation time changes with energy, and not on its length. The second set of values has scattering in proportion to the density of states, which in doped crystals missed measurements by more, nearly always falling short, and sometimes had the wrong sign.", "Doping only moves the Fermi level in the static crystal's bands, which is crude at 10²¹ per cm³. Phonon drag and polarons are left out, and whether the crystal can be so doped or so heated isn't calculated."], "caution": "The crystal's structure or ground state is in some doubt; see the notes after the results.", "structure": {"cell": {"a": 3.906, "b": 16.006, "c": 10.859}, "sites": [["Ti", "4a", 0, 0.1544, 0], ["Ge", "4a", 0, 0.2696, 0.1838], ["Te", "4a", 0, 0.1206, 0.7272], ["Te", "4a", 0, 0.2254, 0.4241], ["Te", "4a", 0, 0.3952, 0.6853], ["Te", "4a", 0, 0.4754, 0.4659]], "relaxed_in": "r²SCAN+rVV10", "starting_structure": "a calculated one, made by putting other elements into a structure from the Materials Project or the Crystallography Open Database and relaxing it with the learned potential PET-OMat"}, "values": {"net_doping_per_cm3": [1e+18, 1e+19, 1e+20, 1e+21], "seebeck_coefficient_microvolt_per_K": {"300 K": [402, 212, 97, 33], "600 K": [498, 342, 183, 65], "900 K": [145, 358, 241, 94]}, "seebeck_coefficient_with_scattering_by_density_of_states_microvolt_per_K": {"300 K": [340, 149, 18, 5], "600 K": [424, 241, 77, 18], "900 K": [261, 286, 133, 32]}, "seebeck_coefficient_by_axis_microvolt_per_K": {"a": {"300 K": [408, 218, 108, 47], "600 K": [512, 362, 206, 84], "900 K": [145, 381, 268, 113]}, "b": {"300 K": [421, 232, 103, 28], "600 K": [494, 350, 179, 50], "900 K": [78, 336, 229, 72]}, "c": {"300 K": [389, 200, 78, -9], "600 K": [483, 312, 149, 9], "900 K": [188, 331, 194, 32]}}, "conductivity_over_relaxation_time_1e18_per_ohm_m_s": {"300 K": [0.055, 0.53, 3.8, 27], "600 K": [0.044, 0.41, 3.5, 25], "900 K": [0.19, 0.38, 3.1, 23]}, "conductivity_over_relaxation_time_by_axis_1e18_per_ohm_m_s": {"a": {"300 K": [0.072, 0.7, 5.4, 53], "600 K": [0.063, 0.59, 5.4, 51], "900 K": [0.31, 0.62, 5.3, 48]}, "b": {"300 K": [0.023, 0.23, 2.0, 12], "600 K": [0.021, 0.2, 1.8, 11], "900 K": [0.097, 0.19, 1.5, 9.5]}, "c": {"300 K": [0.07, 0.65, 4.0, 16], "600 K": [0.048, 0.44, 3.4, 13], "900 K": [0.15, 0.34, 2.6, 12]}}, "undoped_seebeck_coefficient_microvolt_per_K": {"300 K": 74, "600 K": 48, "900 K": 78}, "undoped_seebeck_coefficient_with_scattering_by_density_of_states_microvolt_per_K": {"300 K": 688, "600 K": 347, "900 K": 234}, "undoped_seebeck_coefficient_by_axis_microvolt_per_K": {"a": {"300 K": -29, "600 K": -5, "900 K": 74}, "b": {"300 K": -257, "600 K": -63, "900 K": 9}, "c": {"300 K": 384, "600 K": 207, "900 K": 132}}, "undoped_conductivity_over_relaxation_time_1e18_per_ohm_m_s": {"300 K": 1.3e-05, "600 K": 0.014, "900 K": 0.18}, "undoped_conductivity_over_relaxation_time_by_axis_1e18_per_ohm_m_s": {"a": {"300 K": 1.8e-05, "600 K": 0.021, "900 K": 0.29}, "b": {"300 K": 7.1e-06, "600 K": 0.0076, "900 K": 0.095}, "c": {"300 K": 1.4e-05, "600 K": 0.012, "900 K": 0.14}}, "undoped_carriers_of_each_sign_per_cm3": {"300 K": 130000000000000.0, "600 K": 1.8e+17, "900 K": 3.1e+18}, "fermi_level_below_the_valence_band_top_eV": {"300 K": [-0.06, 0.01, 0.12, 0.33], "600 K": [-0.18, -0.06, 0.08, 0.32], "900 K": [-0.25, -0.16, 0.03, 0.3]}, "conductivity_mass_in_electron_masses": {"300 K": [0.51, 0.54, 0.74, 1.1], "600 K": [0.68, 0.69, 0.8, 1.1], "900 K": [0.84, 0.84, 0.9, 1.2]}, "seebeck_mass_in_electron_masses": {"300 K": [0.49, 0.5, 0.75, 1.1], "600 K": [0.69, 0.71, 0.89, 1.1], "900 K": [0.89, 0.9, 0.98, 1.1]}, "highest_power_factor_over_relaxation_time_1e10_W_per_m_K2_s": {"300 K": 5.8, "600 K": 16, "900 K": 25}, "doping_at_that_power_factor_per_cm3": {"300 K": 4e+20, "600 K": 4e+20, "900 K": 4e+20}, "seebeck_coefficient_at_that_power_factor_microvolt_per_K": {"300 K": 69, "600 K": 117, "900 K": 148}, "with_a_coefficient_of_at_least_100_microvolt_per_K": {"highest_power_factor_over_relaxation_time_1e10_W_per_m_K2_s": {"300 K": 3.3}, "doping_at_that_power_factor_per_cm3": {"300 K": 8e+19}, "seebeck_coefficient_at_that_power_factor_microvolt_per_K": {"300 K": 101}}, "gap_of_these_bands_eV": 0.61}, "ground_state": {"method": "r²SCAN+rVV10", "program": "dft", "energy_above_hull_meV_per_atom": 8, "magnetic_order": "none"}, "notes_on_the_results": {"notes": ["The bands are r²SCAN's, corrected by a fit to HSE06's own levels at 48 k-points. Near the edges the fit misses a point that is left out of it by about 14 meV, on average.", "The bands have a gap of 0.61 eV, against a gap of 0.26 eV in r²SCAN with spin–orbit coupling. HSE06 was made self-consistent on a thin k-mesh, which can widen a narrow gap by about 0.05 eV.", "Within 0.3 eV of their top, the valence bands have maxima at the zone-boundary point k = (0, 1, 0) (one valley) and at the zone-boundary point k = (0, 1, 0) (one valley, 0.14 eV lower). Here k is in the reciprocal axes of the conventional cell. Near the conduction band's bottom the fit misses one of HSE06's own levels by 28 meV. Valleys with a barrier of under 15 meV between them count as one.", "The undoped crystal's own electrons and holes change the coefficient by 10 μV/K or more up to 10¹⁸ per cm³ at 600 K and up to 10¹⁹ at 900 K, and the second set's often at heavier doping and lower temperature too. Those values hang on the gap, and on giving electrons and holes the same relaxation time.", "The highest power factor is sought among the dopings of 10¹⁷ to 10²¹ per cm³ that give the coefficient the carriers' own sign, and leave the Fermi level within 0.5 eV of the gap. At 300 K its coefficient is under 100 μV/K in size, so the carriers' own conduction of heat would leave a poor thermoelectric.", "The remaining notes are on the crystal's structure and ground state.", "In r²SCAN+rVV10, a gap as narrow as this crystal's is often half the real one, or less."]}, "run_times": {"this_property": ["r²SCAN single point, 2 runs (12 atoms): 20 s (48 k-points) and 29 s (120 k-points) on 4 vCPUs (AMD EPYC).", "r²SCAN single point with band energies (12 atoms, 80 k-points, bands at 100 k-points): 29 s on 16 vCPUs (AMD EPYC).", "r²SCAN single point with band energies, 2 runs (12 atoms, 80 k-points): 36 s (bands at 7 k-points) and 41 s (bands at 18 k-points) on 4 vCPUs (AMD EPYC).", "r²SCAN+SOC single point with band energies, 7 runs (12 atoms, 81 k-points): from 17 s (bands at 6 k-points) to 50 s (bands at 71 k-points) on 16 vCPUs (AMD EPYC), summing to 3.4 min.", "Gaussian-process model of a hybrid's correction to the bands, 4 runs: 2 to 3 s each on 4 vCPUs (AMD EPYC), summing to 10 s.", "HSE06+SOC single point with band energies, 4 runs (12 atoms, 10 k-points, light settings): from 2.8 min (bands at 9 k-points) to 5.0 min (bands at 12 k-points) on 32 vCPUs (Intel Xeon), summing to 16 min.", "BoltzTraP2, band interpolation and Boltzmann transport (12 atoms, 24 bands, 173 irreducible k-points): 14 s on 4 vCPUs (AMD EPYC).", "BoltzTraP2, band interpolation and search for valleys (12 atoms, 24 bands, 173 irreducible k-points): 10 s on 4 vCPUs (AMD EPYC).", "Together these used 9.6 vCPU-hours."]}}